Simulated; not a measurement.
{"formula": "HfRhP", "space_group": "P2_1/m", "property": "relaxed structure and formation energy", "method": {"name": "r²SCAN", "program": "dft", "known_error": "On compounds other than oxides and halides in our tests, it missed measured formation enthalpies by 0.06 eV per atom and volumes by 1.6% on average. Its competing phases and elements may have used any of our builds. Put on one zero, their energies agreed within 0.13 meV per atom in nine of ten, but about one magnetic run in fifty ended in another state."}, "notes": ["A learned potential took the relaxation's first steps, and DFT finished it. No distortion of lower symmetry was looked for, except any that an order of spins or orbitals brings, so the crystal may be unstable against one.", "The values with spin–orbit coupling rest on a further run, with no atom moved. All the others leave it out.", "The hull is built from a list of measured and predicted phases of these elements, in the same method. Most of those were relaxed by a learned potential and then loosely by DFT, which in a few left the potential's cell as it was.", "In our tests the cohesive energies of 22 transition metals missed by 0.4 eV per atom on average, and a compound carries its elements' errors in proportion.", "The states at the Fermi level are averaged over about 0.1 eV.", "A label such as Hf1 counts that element's sites, in the structure's order.", "The formation energy is relative to hcp Hf, fcc Rh and black P (measured enthalpies usually start from red P or else from white P, which lies higher)."], "structure": {"cell": {"a": 6.437, "b": 3.787, "c": 11.063, "beta": 90.28}, "sites": [["Hf", "2e", 0.0309, 0.25, 0.2103], ["Hf", "2e", 0.5318, 0.25, 0.1196], ["Hf", "2e", 0.6557, 0.25, 0.4208], ["Rh", "2e", 0.0103, 0.25, 0.5929], ["Rh", "2e", 0.1476, 0.25, 0.9575], ["Rh", "2e", 0.6271, 0.25, 0.7066], ["P", "2e", 0.2423, 0.25, 0.4185], ["P", "2e", 0.2642, 0.25, 0.7503], ["P", "2e", 0.7556, 0.25, 0.9159]], "relaxed_in": "r²SCAN", "before_relaxation": {"source": "a calculated one from the Alexandria database", "space_group": "P2_1/m", "cell": {"a": 6.476, "b": 3.803, "c": 11.117, "beta": 90.34}, "sites": [["Hf", "2e", 0.0312, 0.25, 0.2107], ["Hf", "2e", 0.5329, 0.25, 0.1199], ["Hf", "2e", 0.6557, 0.25, 0.4207], ["Rh", "2e", 0.011, 0.25, 0.5929], ["Rh", "2e", 0.1488, 0.25, 0.9583], ["Rh", "2e", 0.6267, 0.25, 0.7063], ["P", "2e", 0.2437, 0.25, 0.4183], ["P", "2e", 0.2638, 0.25, 0.7506], ["P", "2e", 0.7551, 0.25, 0.9156]]}}, "values": {"formation_energy_eV_per_atom": -1.303, "energy_above_hull_meV_per_atom": 16, "cohesive_energy_eV_per_atom": 6.37, "band_gap_eV": 0.0, "states_at_fermi_level_per_eV_per_atom": 0.25, "unenhanced_sommerfeld_coefficient_mJ_per_K2_per_mol_of_atoms": 0.59, "density_g_per_cm3": 11.54, "volume_Å3_per_atom": 14.98, "magnetic_order": "none", "formation_energy_with_spin_orbit_eV_per_atom": -1.3, "band_gap_with_spin_orbit_eV": 0.0, "states_at_fermi_level_with_spin_orbit_per_eV_per_atom": 0.25, "dimensions_of_bonding": 3, "is_polar": false, "nearest_neighbours_Å": {"Rh–P": 2.38, "Hf–P": 2.66}, "neighbours": {"Hf1": "5 P (1 at 2.67, 2 at 2.72 and 2 at 2.73 Å), 7 Rh (2 at 2.89, 3 at 2.90 and 2 at 3.04 Å) and 3 Hf (2 at 3.36 and 1 at 3.38 Å)", "Hf2": "5 P (3 at 2.68 and 2 at 2.71 Å), 5 Rh (2 at 2.89, 2 at 2.93 and 1 at 3.05 Å) and 5 Hf at 3.28 to 3.42 Å", "Hf3": "5 P (1 at 2.66, 2 at 2.68 and 2 at 2.73 Å), 6 Rh at 2.87 to 3.17 Å and 4 Hf (2 at 3.27, 1 at 3.36 and 1 at 3.42 Å)", "Rh1": "4 P (1 at 2.38, 1 at 2.45 and 2 at 2.50 Å), 3 Rh (1 at 2.77 and 2 at 2.80 Å) and 5 Hf (2 at 2.87, 2 at 2.90 and 1 at 2.97 Å) [RhP₄ tetrahedron, angles 99 to 119°]", "Rh2": "4 P (1 at 2.42, 2 at 2.43 and 1 at 2.56 Å), 2 Rh at 2.85 Å and 6 Hf at 2.89 to 3.05 Å [RhP₄ tetrahedron, angles 98 to 118°]", "Rh3": "4 P (1 at 2.39, 1 at 2.46 and 2 at 2.49 Å), 1 Rh at 2.77 Å and 7 Hf at 2.89 to 3.17 Å [RhP₄ tetrahedron, angles 98 to 116°]", "P1": "5 Rh (1 at 2.45, 2 at 2.49 and 2 at 2.50 Å) and 4 Hf (1 at 2.66, 1 at 2.67 and 2 at 2.68 Å)", "P2": "3 Rh (1 at 2.38, 1 at 2.39 and 1 at 2.42 Å) and 6 Hf (2 at 2.71, 2 at 2.72 and 2 at 2.73 Å) [PRh₃Hf₆ tricapped trigonal prism]", "P3": "4 Rh (2 at 2.43, 1 at 2.46 and 1 at 2.56 Å) and 5 Hf (3 at 2.68 and 2 at 2.73 Å)"}, "lowest_mixture_of_other_formulas": [{"formula": "HfP", "space_group": "P6_3/mmc", "share_of_atoms": 0.485, "formation_energy_eV_per_atom": -1.437, "structure_is_from": "the Materials Project"}, {"formula": "Rh2P", "space_group": "Fm-3m", "share_of_atoms": 0.273, "formation_energy_eV_per_atom": -0.844, "structure_is_from": "the Materials Project"}, {"formula": "Hf3Rh5", "space_group": "Pbam", "share_of_atoms": 0.242, "formation_energy_eV_per_atom": -0.945, "structure_is_from": "the Materials Project"}], "energy_above_that_mixture_meV_per_atom": -147}, "notes_on_the_results": {"notes": ["Through its 5 P, Hf1 shares edges with 5 Hf and 7 Rh, and corners with 11 Hf (Hf–P–Hf 121 to 140°) and 5 Rh. Through its 5 P, Hf2 shares edges with 7 Hf and 5 Rh, and corners with 8 Hf (Hf–P–Hf 135 to 140°) and 8 Rh. Through its 5 P, Hf3 shares edges with 6 Hf and 6 Rh, and corners with 7 Hf (Hf–P–Hf 121 to 139°) and 9 Rh. Through its 4 P, Rh1 shares edges with 5 Hf and 3 Rh, and corners with 8 Hf and 8 Rh (Rh–P–Rh 99 to 140°). Through its 4 P, Rh2 shares edges with 6 Hf and 2 Rh, and corners with 9 Hf and 7 Rh (Rh–P–Rh 102 to 129°). Through its 4 P, Rh3 shares edges with 7 Hf and 1 Rh, and corners with 5 Hf and 11 Rh (Rh–P–Rh 99 to 140°).", "The crystal lies 16 meV per atom above another structure of this formula, one built by analogy with a form of ZrRhP, in space group Pnma. That structure has a formation energy of −1.320 eV per atom and 14.9 Å³ per atom, and is listed with 12 atoms in its primitive cell. On its own mesh of k-points, that structure's gap is zero in r²SCAN.", "No lower state came from starting with parallel spins.", "Its electrons could fill whole bands, but these overlap the next by at least 0.75 eV."]}, "run_times": {"relaxation_and_ground_state": ["The learned potential PET-MAD, first guess at the structure, which DFT may not use (18 atoms): 11 s on 4 vCPUs (Intel Xeon).", "r²SCAN single point (18 atoms, 36 k-points, spin-polarised): 28 s on 4 vCPUs (AMD EPYC).", "r²SCAN single point, 4 runs (18 atoms): from 7 s (120 k-points, light settings) to 26 s (336 k-points) on 16 vCPUs (Intel Xeon), summing to 79 s.", "r²SCAN relaxation (18 atoms, 144 k-points, 6 steps): 35 s on 16 vCPUs (Intel Xeon).", "r²SCAN single point with band energies, 3 runs (18 atoms, 162 k-points): from 9 s (bands at 25 k-points) to 22 s (bands at 232 k-points) on 16 vCPUs, summing to 49 s.", "r²SCAN single point with density of states (18 atoms, 72 k-points, 576-point k-mesh for the density of states): 11 s on 16 vCPUs (AMD EPYC).", "r²SCAN+SOC single point with density of states (18 atoms, 72 k-points, 576-point k-mesh for the density of states): 2.0 min on 16 vCPUs (Intel Xeon).", "Together these used 80 vCPU-minutes."]}}